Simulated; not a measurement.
{"formula": "CuGeO3", "space_group": "Pbam", "property": "effective masses", "method": {"name": "r²SCAN without spin–orbit coupling or phonons, as the bare bands' conductivity masses, averaged over each edge's carriers at 300 K", "program": "The DFT code and BoltzTraP2 26.3.1"}, "notes": ["A carrier's mass is the harmonic mean over directions.", "The distance to the next band is the least at one k-point, among the states within 0.1 eV of the edge.", "The moments are held in their order, which a real crystal may have lost at 300 K. Another order, even of nearly the same energy, can halve or double a heavy mass.", "Values are capped at 50 mₑ. A heavier mass is only rough, and the interpolation's noise can make it far too light.", "The remaining notes are on the crystal's structure and ground state.", "A crystal with this formula and space group has been made, but this one began from another, predicted structure, and needn't have the same arrangement of atoms.", "r²SCAN can choose the wrong magnetic order, or give one to a crystal that really has none."], "caution": "Some of these results are doubtful; see the notes after them.", "values": {"electron_mass_mₑ": 19, "electron_masses_by_direction_mₑ": {"along c": 7.2, "along a": "over 50", "along b": "over 50"}, "electron_density_of_states_mass_mₑ": 15, "effective_density_of_conduction_states_at_300_K_per_cm3": 1.5e+21, "distance_to_the_next_conduction_band_of_its_spin_eV": 0.0, "hole_mass_mₑ": 10, "hole_masses_by_direction_mₑ": {"along b": 5.6, "along a": 11, "along c": "over 50"}, "hole_density_of_states_mass_mₑ": 7.6, "effective_density_of_valence_states_at_300_K_per_cm3": 5.2e+20, "distance_to_the_next_valence_band_of_its_spin_eV": 0.0}, "structure": {"cell": {"a": 8.224, "b": 10.103, "c": 5.793}, "sites": [["Cu", "4e", 0, 0, 0.2482], ["Cu", "4f", 0, 0.5, 0.2489], ["Ge", "4g", 0.1515, 0.2635, 0], ["Ge", "4h", 0.2372, 0.7055, 0.5], ["O", "4g", 0.0153, 0.6271, 0], ["O", "4g", 0.1057, 0.095, 0], ["O", "4h", 0.0537, 0.618, 0.5], ["O", "4h", 0.0942, 0.0993, 0.5], ["O", "8i", 0.2389, 0.8078, 0.2519]], "relaxed_in": "r²SCAN", "starting_structure": "a calculated one from the Open Quantum Materials Database"}, "ground_state": {"method": "r²SCAN", "program": "dft", "energy_above_hull_meV_per_atom": 33, "magnetic_order": "antiferromagnetic"}, "notes_on_the_results": {"notes": ["Electrons: 7.24 mₑ along c, 90 along a and 150 along b, with a harmonic mean of 19.3. Their density-of-states mass, with all bands and valleys, is 15.0 mₑ. Two bands of one spin meet at the edge, to within 5 meV.", "Holes: 5.56 mₑ along b, 10.9 along a and 64 along c, with a harmonic mean of 10.5. Their density-of-states mass, with all bands and valleys, is 7.59 mₑ. At the edge's own wavevector, the next band of its spin lies 0.15 eV lower. Among the states within 0.1 eV of the edge, that vertical distance falls to zero.", "The gap of these bands, 1.64 eV, is well under HSE06's, 4.02, but HSE06 can overstate the gaps of such compounds, so either may be the nearer.", "The magnetic cell is twice as large as the crystal's primitive cell. That folds the bands, so the next band can be the same one, brought from another wavevector.", "A check of the slopes at some points suggests that the interpolation makes the holes about 8% too light.", "The remaining notes are on the crystal's structure and ground state.", "In rougher runs, whose k-points may differ, another magnetic order lies only 2.6 meV per Cu above the one that is given, and has a gap in r²SCAN that is about 0.3 eV narrower.", "Without a U, the gap in r²SCAN of a compound with moments on an open d shell can be several times too narrow."], "on_the_method": {"known_error": "We have no test on magnets or on bands as narrow as its electrons' and holes', whose masses depend strongly on the functional, and whose real carriers often hop as small polarons."}}, "run_times": {"this_property": ["r²SCAN single point with band energies, 10 runs (80 atoms, 48 k-points, spin-polarised): from 49 s (bands at 1 k-point) to 8.8 min (bands at 104 k-points) on 16 vCPUs (Intel Xeon), summing to 56 min.", "BoltzTraP2, band interpolation and Boltzmann transport (80 atoms, 36 bands, 168 irreducible k-points): 4 s on 4 vCPUs (AMD EPYC).", "Together these used 15 vCPU-hours."]}}